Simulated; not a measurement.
{"formula": "Fe(AsF3)2(AsF6)2", "space_group": "P2_1/c", "property": "band gap", "method": {"name": "HSE06, without phonons or spin–orbit coupling", "program": "dft", "known_error": "In our tests on 44 magnetic insulators of 3d metals, HSE06 missed the measured gap, mostly an edge of absorption, by 0.7 eV on average, and was usually too wide."}, "notes": ["Excitations within a partly filled d shell can absorb light far below this gap.", "Coordinates of k are in the reciprocal axes of the conventional cell.", "The remaining notes are on the crystal's structure and ground state.", "r²SCAN+U+rVV10 can choose the wrong magnetic order, or give one to a crystal that really has none."], "caution": "The crystal's structure or ground state is in some doubt; see the notes after the results.", "values": {"band_gap_eV": 4.1, "gap_type": "direct", "valence_top_at": "Γ", "conduction_bottom_at": "Γ", "least_direct_gap_eV": 4.1, "sizes_of_the_largest_moments_within_atomic_spheres_μB": {"Fe": 3.5}}, "structure": {"cell": {"a": 7.181, "b": 12.197, "c": 9.791, "beta": 133.18}, "sites": [["Fe", "2a", 0, 0, 0], ["As", "2b", 0.5, 0, 0], ["As", "2d", 0.5, 0, 0.5], ["As", "4e", 0.0916, 0.2064, 0.5298], ["F", "4e", 0.0496, 0.7515, 0.6902], ["F", "4e", 0.0353, 0.1593, 0.0791], ["F", "4e", 0.2086, 0.0424, 0.9334], ["F", "4e", 0.2133, 0.0452, 0.4257], ["F", "4e", 0.337, 0.5431, 0.7681], ["F", "4e", 0.3284, 0.5437, 0.2741], ["F", "4e", 0.393, 0.2446, 0.6326], ["F", "4e", 0.4508, 0.6261, 0.0467], ["F", "4e", 0.5264, 0.1273, 0.9399]], "relaxed_in": "r²SCAN+U+rVV10 (U = 2.5 eV on Fe)", "starting_structure": "a calculated one from the Materials Project"}, "ground_state": {"method": "r²SCAN+U+rVV10", "program": "dft", "energy_above_hull_meV_per_atom": 4, "band_gap_eV": 3.37, "magnetic_order": "ferromagnetic", "kind_of_order_is_decided_in_this_method": false}, "notes_on_the_results": {"notes": ["Both edges belong to the minority spin.", "The valence bands are as high at the zone-boundary point k = (0, 0, 0.5), to within 0.01 eV.", "The remaining notes are on the crystal's structure and ground state.", "The magnetic order is undecided, since the lowest states are too close to rank with confidence. The spins lie 7.2 Å or more apart and hardly couple, so they would be paramagnetic at all but the lowest temperatures.", "The gap depends on the order: in r²SCAN+U+rVV10 and on the same k-points, another state, with opposed spins and no net moment, has a gap that is 0.07 eV wider."]}, "run_times": {"this_property": ["HSE06 single point with band energies (46 atoms, 8 k-points, bands at 4 k-points, spin-polarised): 1.7 min on 32 vCPUs (AMD EPYC)."]}}